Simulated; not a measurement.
{"formula": "GeS2", "space_group": "P2_1/c", "property": "spin–orbit splittings at the band edges", "method": {"name": "r²SCAN with spin–orbit coupling", "program": "dft", "known_error": "In our tests on 11 semiconductors with no atom heavier than tellurium, r²SCAN's split-off energies were typically 5% under the measured ones (in Carrier and Wei, arXiv:cond-mat/0403409), while its gaps are usually too narrow, and its spin splittings have had only one test against measurement (Sakano et al., arXiv:1205.3005)."}, "notes": ["The bands, and so the gap, were made self-consistent with spin–orbit coupling, with no atom moved.", "The crystal has an inversion, which with time reversal keeps every level twofold, so no band's spins are split.", "Coordinates of k are in the reciprocal axes of the conventional cell.", "The remaining notes are on the crystal's structure and ground state.", "A real form can lie above another if it is made at high pressure or temperature. DFT can also misrank two forms, as r²SCAN puts rutile above anatase, and hcp Co above bcc.", "The gap in r²SCAN+rVV10 is typically 20 to 30% too narrow, by our tests."], "caution": "The crystal's structure or ground state is in some doubt; see the notes after the results.", "values": {"r²SCAN_gap_without_the_coupling_eV": 2.74, "r²SCAN_gap_with_the_coupling_eV": 2.73, "valence_top_at": "near k = (0, 0, 0.21)", "conduction_bottom_at": "Γ", "valence_spin_splitting_meV": 0, "valence_spin_splitting_coefficient_α_eV_Å": 0, "conduction_spin_splitting_meV": 0, "conduction_spin_splitting_coefficient_α_eV_Å": 0}, "measured": ["Measured on GeS2 (phase not stated): band gap 3.4 eV.", "Measured on GeS2 (amorphous): optical gap 3.07 eV.", "Measured on GeS2 (amorphous, glass): optical gap 3.2 eV (approximate)."], "structure": {"cell": {"a": 6.719, "b": 16.123, "c": 11.445, "beta": 90.79}, "sites": [["Ge", "4e", 0.1576, 0.1527, 0.279], ["Ge", "4e", 0.1734, 0.6925, 0.7761], ["Ge", "4e", 0.329, 0.1516, 0.7208], ["Ge", "4e", 0.34, 0.5025, 0.7045], ["S", "4e", 0.0732, 0.1691, 0.5998], ["S", "4e", 0.1686, 0.6772, 0.2133], ["S", "4e", 0.1763, 0.6091, 0.622], ["S", "4e", 0.2213, 0.0364, 0.3779], ["S", "4e", 0.2727, 0.1129, 0.1053], ["S", "4e", 0.3294, 0.2442, 0.8633], ["S", "4e", 0.3332, 0.0257, 0.8005], ["S", "4e", 0.4202, 0.6677, 0.9019]], "relaxed_in": "r²SCAN+rVV10", "starting_structure": "a measured one from the Crystallography Open Database"}, "ground_state": {"method": "r²SCAN+rVV10", "program": "dft", "energy_above_hull_meV_per_atom": 8, "magnetic_order": "none"}, "notes_on_the_results": {"notes": ["Without the coupling, neither edge is a threefold level that lies clear of the other bands, so no split-off energy is given.", "The remaining notes are on the crystal's structure and ground state.", "The crystal lies 8 meV per atom above another structure of this formula, a measured one (COD 1528803) in space group I-42d, whose strongest bonds, judged by their lengths, form a three-dimensional network."]}, "run_times": {"this_property": ["r²SCAN single point, 2 runs (48 atoms): 11 s (8 k-points) and 22 s (36 k-points) on 16 vCPUs (AMD EPYC).", "r²SCAN single point with band energies, 2 runs (48 atoms, 8 k-points): 35 s (bands at 15 k-points) and 69 s (bands at 37 k-points) on 16 vCPUs (AMD EPYC).", "r²SCAN+SOC single point with band energies (48 atoms, 8 k-points, with a search for the band edges over many further k-points): 2.0 h on 16 vCPUs (AMD EPYC).", "Together these used 33 vCPU-hours."]}}